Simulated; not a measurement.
{"formula": "LaBiCu2O2Se2", "space_group": "P4mm", "property": "point defect", "of": {"defect": "Eu on La's site"}, "method": {"name": "HSE06 supercell at one k-point, with the atoms held where r²SCAN left them after a search in PBEsol, and corrected for its size", "program": "VASP 6.6.1, with our DFT code for the band gap and the permittivities, and pydefect 0.10.1 for the correction", "known_error": "Levels of a 4f shell weren't checked against measurement, but in r²SCAN Eu's lay 1.1 and 2.9 eV nearer the valence band, in two crystals, than an empirical model of spectra puts them."}, "notes": ["Charges from +2 to −2 were calculated, in a supercell of 64 atoms whose images lie 11.3 Å apart. There, at one mean-value k-point, away from Γ, VASP relaxed 15 defect structures with PBEsol, and then, with r²SCAN, the best at each charge that the defect held. A relaxation stops, often at its first step in the second functional, once it is predicted to gain under 4 meV more in the first or 8 meV in the second, and that gain is counted. One that runs out of steps may have up to 50 meV left. The size correction (after Kumagai and Oba) uses a static permittivity of 23 to 63 by axis, from our DFT code's perturbation theory with r²SCAN. That functional gives this crystal a direct gap of only 0.48 eV, so the permittivity is a rough one, from a coarse k-mesh that avoids the points of high symmetry.", "Each charge's spin was set by Hund's rule. An electron that might trap itself beside it wasn't sought.", "The remaining notes are on the crystal's structure and ground state.", "r²SCAN binds monovalent Cu in oxides too weakly against divalent Cu and the metal, by about 0.1 eV for each Cu atom in our test against measurement. So it makes Cu₂O unstable against CuO and Cu, though the real one is stable.", "The ground state's two gaps alone don't show whether spin–orbit coupling has inverted the bands.", "r²SCAN puts Cu's and Ag's filled d levels too high, so such a compound's gap is typically 0.6 to 1.1 eV too narrow, and can close.", "With spin–orbit coupling a gap in r²SCAN is usually too narrow, unless the bands are inverted, so it needn't be nearer the real one than the gap without."], "caution": "Some of these results are doubtful; see the notes after them.", "values": {"stable_charges": null, "transition_levels": null}, "structure": {"cell": {"a": 3.994, "c": 8.902}, "sites": [["La", "1a", 0, 0, 0], ["Bi", "1b", 0.5, 0.5, 0.2795], ["Cu", "2c", 0.5, 0, 0.6483], ["O", "2c", 0.5, 0, 0.1498], ["Se", "1a", 0, 0, 0.4843], ["Se", "1b", 0.5, 0.5, 0.8223]], "relaxed_in": "r²SCAN", "starting_structure": "a calculated one from the Open Quantum Materials Database"}, "ground_state": {"method": "r²SCAN", "program": "our DFT code", "energy_above_hull_meV_per_atom": 8, "magnetic_order": "none"}, "notes_on_the_results": {"notes": ["VASP then ran HSE06 on two of the defect's structures and on the perfect cell, with the atoms held. Those are the states that were stable in r²SCAN or might become so, with any other spin that lay lowest in PBEsol but that neither of the two could hold, and the hybrid hasn't tested any other charge. The valence-band top is the perfect cell's highest level, moved by r²SCAN's step from its k-point to the true top, and the gap of 1.0 eV is HSE06's by our DFT code. These values leave out spin–orbit coupling, which narrows the ground state's gap by 0.22 eV.", "Its levels in HSE06 aren't settled, since not every run finished soundly.", "Counting from the valence-band top, the study from r²SCAN's energies, in the same gap, has (0/−1) at 0.38 eV.", "These further numbers aren't settled. HSE06 has only a state at a charge of −1, and so no level."]}, "run_times": {"this_property": ["Our DFT code, r²SCAN single point, 2 runs (8 atoms): 7 s (64 k-points) and 7 s (294 k-points) on 4 vCPUs (AMD EPYC).", "Our DFT code, HSE06 single point with band energies (8 atoms, 147 k-points, bands at 1 k-point): 56 s on 16 vCPUs (AMD EPYC).", "Our DFT code, r²SCAN single point with band energies (8 atoms, 128 k-points, bands at 4 k-points): 9 s on 4 vCPUs (AMD EPYC).", "Our DFT code, r²SCAN DFPT permittivity and Born charges with their ground state (8 atoms, 64 k-points): 4.7 min on 4 vCPUs (AMD EPYC).", "Our DFT code, r²SCAN DFPT Γ-point phonons with their ground state (8 atoms, 64 k-points): 21 min on 4 vCPUs (AMD EPYC).", "pydefect, finite-size charge corrections, 16 runs: 2 to 3 s each on 4 vCPUs (AMD EPYC), summing to 40 s.", "Its runs, timed or not, include those on the perfect crystal, and the semilocal search for the defect's structures."]}}